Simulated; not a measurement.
{"series": "F on P's site in different crystals, at a charge of 0, as a scatterer of heat", "what_changes": "the host, in order of its own conductivity", "about": "These values are gathered from the members' own records, and the series may have further members that aren't given here. A pair of members is compared in the methods that have both. The methods disagree on it if two put it in opposite orders, each by more than any stated margin, and it's otherwise too close to tell if one is within that margin. Signs are counted likewise. A percentage is null where the mean size is within the margin. Agreement between methods doesn't show that they're right.", "quantities": [{"quantity": "the thermal resistivity that 1e20 defects per cm³ add at 300 K, in m K/kW", "methods_and_checks": ["Each value is from VASP's force constants in that method, our T-matrix for one defect, and phono3py's Boltzmann equation, with our own sum over the three lowest branches. HSE06 and PBEsol take part of their force constants from r²SCAN, so the three aren't independent. Scattering by free carriers is left out, and for dopants that give them the measured added resistivity is typically four times r²SCAN's. For other impurities r²SCAN's is typically off by a factor of 1.6, either way. Both missed our pass mark of 1.5. Defects nearly always lower the conductivity, so the tally of signs says little here."], "members": [{"member": "InP", "note": "It's rough in every method, for a reason that its own record gives. In r²SCAN the guest has moved 1.2 Å off the site of the P that it replaces, so it isn't a plain substitution, and is more like an interstitial beside a vacancy.", "r²SCAN": 51.2, "HSE06": 45.0, "PBEsol": 57.9}, {"member": "GaP", "note": "It's rough in PBEsol, for a reason that its own record gives. In r²SCAN the guest has moved 1.1 Å off the site of the P that it replaces, so it isn't a plain substitution, and is more like an interstitial beside a vacancy.", "r²SCAN": 21.4, "HSE06": 20.7, "PBEsol": 22.5}, {"member": "AlP", "note": "In r²SCAN the guest has moved 1.2 Å off the site of the P that it replaces, so it isn't a plain substitution, and is more like an interstitial beside a vacancy.", "r²SCAN": 13.2, "HSE06": 13.1, "PBEsol": 15.6}, {"member": "BP", "note": "In r²SCAN the guest has moved 0.6 Å off the site of the P that it replaces, so it isn't a plain substitution.", "r²SCAN": 5.33, "HSE06": 5.34, "PBEsol": 5.42}], "agreement": {"all methods": {"on_each_member's_sign": {"agree": 4, "disagree": 0}, "on_each_pair's_order": {"agree": 6, "disagree": 0}}, "HSE06 against r²SCAN": {"on_each_member's_sign": {"agree": 4, "disagree": 0}, "on_each_pair's_order": {"agree": 6, "disagree": 0}, "mean_difference": -1.75, "mean_absolute_difference_as_percent_of_the_mean_size": 7.7, "mean_absolute_difference_in_changes_between_members_as_percent_of_their_mean_size": 13.2}, "PBEsol against r²SCAN": {"on_each_member's_sign": {"agree": 4, "disagree": 0}, "on_each_pair's_order": {"agree": 6, "disagree": 0}, "mean_difference": 2.57, "mean_absolute_difference_as_percent_of_the_mean_size": 11.3, "mean_absolute_difference_in_changes_between_members_as_percent_of_their_mean_size": 14.5}}}, {"quantity": "the fall in the conductivity, as a mean over directions, at 300 K with 1e20 defects per cm³, in per cent", "methods_and_checks": ["Each value is from VASP's force constants in that method, our T-matrix for one defect, and phono3py's Boltzmann equation, with our own sum over the three lowest branches. HSE06 and PBEsol take part of their force constants from r²SCAN, so the three aren't independent. Scattering by free carriers is left out, and for dopants that give them the measured added resistivity is typically four times r²SCAN's. For other impurities r²SCAN's is typically off by a factor of 1.6, either way. Both missed our pass mark of 1.5. Defects nearly always lower the conductivity, so the tally of signs says little here."], "members": [{"member": "InP", "note": "It's rough in every method, for a reason that its own record gives. In r²SCAN the guest has moved 1.2 Å off the site of the P that it replaces, so it isn't a plain substitution, and is more like an interstitial beside a vacancy.", "r²SCAN": 76.4, "HSE06": 75.9, "PBEsol": 75.2}, {"member": "GaP", "note": "It's rough in PBEsol, for a reason that its own record gives. In r²SCAN the guest has moved 1.1 Å off the site of the P that it replaces, so it isn't a plain substitution, and is more like an interstitial beside a vacancy.", "r²SCAN": 68.7, "HSE06": 70.0, "PBEsol": 68.8}, {"member": "AlP", "note": "In r²SCAN the guest has moved 1.2 Å off the site of the P that it replaces, so it isn't a plain substitution, and is more like an interstitial beside a vacancy.", "r²SCAN": 58.7, "HSE06": 58.4, "PBEsol": 56.8}, {"member": "BP", "note": "In r²SCAN the guest has moved 0.6 Å off the site of the P that it replaces, so it isn't a plain substitution.", "r²SCAN": 70.7, "HSE06": 73.3, "PBEsol": 72.0}], "agreement": {"margin": 1.0, "all methods": {"on_each_member's_sign": {"agree": 4, "disagree": 0}, "on_each_pair's_order": {"agree": 6, "disagree": 0}}, "HSE06 against r²SCAN": {"on_each_member's_sign": {"agree": 4, "disagree": 0}, "on_each_pair's_order": {"agree": 6, "disagree": 0}, "mean_difference": 0.775, "mean_absolute_difference_as_percent_of_the_mean_size": 1.7, "mean_absolute_difference_in_changes_between_members_as_percent_of_their_mean_size": 19.8}, "PBEsol against r²SCAN": {"on_each_member's_sign": {"agree": 4, "disagree": 0}, "on_each_pair's_order": {"agree": 6, "disagree": 0}, "mean_difference": -0.425, "mean_absolute_difference_as_percent_of_the_mean_size": 1.6, "mean_absolute_difference_in_changes_between_members_as_percent_of_their_mean_size": 19.8}}}, {"quantity": "the guest's mean stiffness against being moved alone, as a change in per cent from that of the atom that it replaces", "methods_and_checks": ["Each value is from VASP's force constants in that method, our T-matrix for one defect, and phono3py's Boltzmann equation, with our own sum over the three lowest branches. HSE06 and PBEsol take part of their force constants from r²SCAN, so the three aren't independent. Scattering by free carriers is left out, and for dopants that give them the measured added resistivity is typically four times r²SCAN's. For other impurities r²SCAN's is typically off by a factor of 1.6, either way. Both missed our pass mark of 1.5."], "members": [{"member": "InP", "note": "It's rough in every method, for a reason that its own record gives. In r²SCAN the guest has moved 1.2 Å off the site of the P that it replaces, so it isn't a plain substitution, and is more like an interstitial beside a vacancy.", "r²SCAN": -64.0, "HSE06": -66.0, "PBEsol": -67.0}, {"member": "GaP", "note": "It's rough in PBEsol, for a reason that its own record gives. In r²SCAN the guest has moved 1.1 Å off the site of the P that it replaces, so it isn't a plain substitution, and is more like an interstitial beside a vacancy.", "r²SCAN": -68.0, "HSE06": -69.0, "PBEsol": -70.0}, {"member": "AlP", "note": "In r²SCAN the guest has moved 1.2 Å off the site of the P that it replaces, so it isn't a plain substitution, and is more like an interstitial beside a vacancy.", "r²SCAN": -54.0, "HSE06": -57.0, "PBEsol": -58.0}, {"member": "BP", "note": "In r²SCAN the guest has moved 0.6 Å off the site of the P that it replaces, so it isn't a plain substitution.", "r²SCAN": -64.0, "HSE06": -63.0, "PBEsol": -66.0}], "agreement": {"margin": 2.0, "all methods": {"on_each_member's_sign": {"agree": 4, "disagree": 0}, "on_each_pair's_order": {"agree": 5, "disagree": 0, "too_close_to_tell": 1}}, "HSE06 against r²SCAN": {"on_each_member's_sign": {"agree": 4, "disagree": 0}, "on_each_pair's_order": {"agree": 5, "disagree": 0, "too_close_to_tell": 1}, "mean_difference": -1.25, "mean_absolute_difference_as_percent_of_the_mean_size": 2.8, "mean_absolute_difference_in_changes_between_members_as_percent_of_their_mean_size": 31.0}, "PBEsol against r²SCAN": {"on_each_member's_sign": {"agree": 4, "disagree": 0}, "on_each_pair's_order": {"agree": 5, "disagree": 0, "too_close_to_tell": 1}, "mean_difference": -2.75, "mean_absolute_difference_as_percent_of_the_mean_size": 4.4, "mean_absolute_difference_in_changes_between_members_as_percent_of_their_mean_size": 16.7}}}]}